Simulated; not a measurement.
{"formula": "C18H30N4O8S2", "space_group": "P-1", "property": "refractive index and optical absorption", "method": {"name": "r²SCAN+rVV10 by independent particles, moved to HSE06's gap, without excitons, local fields, phonons or spin–orbit coupling", "program": "dft", "known_error": "In our tests on three crystals of molecules or rare-gas atoms the refractive index was 6 to 9% too high, partly because their relaxed cells are denser than the measured ones."}, "notes": ["Local fields, which are strong in a molecule or a molecular ion, would lower the index most along its bonds, and can halve the birefringence, though they hardly changed a carbonate's.", "The onsets rest on HSE06's gap, which is too narrow in such crystals, and leave out excitons, which lower a real edge and so take back much of that error, or reverse it. In our two tests, that gap lay 0.3 and 0.4 eV above the measured edge of absorption.", "Coordinates of k are in the reciprocal axes of the conventional cell.", "The remaining notes are on the crystal's structure and ground state.", "In a crystal of molecules, the gap in r²SCAN+rVV10 was typically 35 to 45% narrower than by G₀W₀ in our tests."], "values": {"refractive_index_at_long_wavelengths": 1.68, "electronic_permittivity": 2.83, "refractive_index_at_589_nm": 1.71, "refractive_index_at_589_nm_by_polarisation": {"at 39° from b": 1.56, "at 44° from a": 1.72, "at 34° from c": 1.84}, "birefringence_at_long_wavelengths": 0.243, "birefringence_at_589_nm": 0.28, "abbe_number": 29, "onset_of_direct_absorption_at_1_per_μm_eV": 4.33, "onset_above_band_gap_eV": 0.09, "onset_of_direct_absorption_at_10_per_μm_eV": 4.53, "direct_absorption_at_589_nm_per_μm": 0, "efficiency_of_an_ideal_solar_cell_0.5_μm_thick_by_direct_absorption_percent": 0.0}, "structure": {"cell": {"a": 5.159, "b": 9.031, "c": 12.44, "alpha": 101.04, "beta": 91.8, "gamma": 103.68}, "sites": [["C", "2i", 0.038, 0.477, 0.4417], ["C", "2i", 0.0552, 0.0584, 0.757], ["C", "2i", 0.0755, 0.4354, 0.6348], ["C", "2i", 0.1089, 0.6777, 0.9136], ["C", "2i", 0.1452, 0.3904, 0.0503], ["C", "2i", 0.1739, 0.6118, 0.8144], ["C", "2i", 0.2371, 0.5878, 0.2221], ["C", "2i", 0.2827, 0.8215, 0.9835], ["C", "2i", 0.3526, 0.0556, 0.4007], ["H", "2i", 0.0055, 0.6894, 0.392], ["H", "2i", 0.05, 0.2795, 0.3479], ["H", "2i", 0.0507, 0.1771, 0.7527], ["H", "2i", 0.1409, 0.0591, 0.8382], ["H", "2i", 0.1698, 0.0108, 0.6929], ["H", "2i", 0.1814, 0.9166, 0.9929], ["H", "2i", 0.198, 0.092, 0.4496], ["H", "2i", 0.258, 0.5093, 0.4425], ["H", "2i", 0.2933, 0.462, 0.6352], ["H", "2i", 0.3606, 0.9367, 0.4032], ["H", "2i", 0.3618, 0.6579, 0.7818], ["H", "2i", 0.3291, 0.8055, 0.0661], ["H", "2i", 0.4701, 0.8572, 0.9467], ["H", "2i", 0.4791, 0.5747, 0.0941], ["H", "2i", 0.4532, 0.8628, 0.5735], ["O", "2i", 0.0621, 0.6854, 0.5939], ["O", "2i", 0.2283, 0.3393, 0.9618], ["O", "2i", 0.2554, 0.2248, 0.2591], ["O", "2i", 0.389, 0.702, 0.2814], ["N", "2i", -0.0096, 0.5163, 0.2526], ["N", "2i", 0.2984, 0.5217, 0.1206], ["S", "2i", 0.2802, 0.0608, 0.26]], "relaxed_in": "r²SCAN+rVV10", "starting_structure": "a measured one from the Crystallography Open Database"}, "ground_state": {"method": "r²SCAN+rVV10", "program": "dft", "energy_above_hull_meV_per_atom": 170, "magnetic_order": "none"}, "notes_on_the_results": {"notes": ["Every transition is moved up by 0.88 eV, which makes the least direct gap 4.33 eV, as in HSE06. The band gap in HSE06 is 4.24 eV, and without phonons nothing is absorbed between the two.", "The transition across r²SCAN+rVV10's least direct gap, at the zone-boundary point k = (0.5, 0, −0.5), is allowed: its Kane energy 2|p|²/m is 1.23 eV, as a mean over polarisations.", "Some polarisation reaches 1 per μm at 4.33 eV, and at 5.42 eV all of them do, a spread of 1.09 eV. The first polarisation lies at 28° from c and the last at 19° from b, 84° apart. In between, the strongest absorption falls back to 1.3 per μm, at 5.26 eV.", "Up to 11 eV, the mean ε₂, smoothed by 0.1 eV, has peaks of 2.5 at 4.8 eV, 1.6 at 5.9 eV, 2.2 at 7.3 eV and 1.7 at 9.7 eV."]}, "run_times": {"this_property": ["HSE06 single point with band energies (62 atoms, 12 k-points, bands at 4 k-points): 26 s on 16 vCPUs (Intel Xeon).", "r²SCAN+rVV10 single point with independent-particle optics (62 atoms, 36 k-points, 18-point k-mesh for the optics, 231 bands, k·p interpolation between the k-points): 63 s on 16 vCPUs (Intel Xeon).", "r²SCAN+rVV10 single point with independent-particle optics (62 atoms, 36 k-points, 1 k-point for the optics, 84 empty bands): 27 s on 16 vCPUs (Intel Xeon).", "Together these used 31 vCPU-minutes."]}}